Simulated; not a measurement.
{"formula": "W2Ir5Pt", "space_group": "Amm2", "property": "optical response and colour of a metal", "method": {"name": "r²SCAN", "program": "dft", "known_error": "In our tests on 21 metals, its reflectance near 633 nm missed the measured one by 4 percentage points in the median, but by 19 to 28 in copper, TiN and AuAl₂, and in an earlier test by 38 in VN."}, "notes": ["The spectrum is that of independent particles, without local fields or spin–orbit coupling. The free electrons' damping isn't calculated, but taken as 0.1 eV. The transitions between bands are smeared by 0.1 eV, and their lifetimes, which would smooth peaks and dips, are left out.", "A reflectance is a flat surface's at normal incidence, and the colour is that of its mirror reflection in daylight. They and ε are means over polarisations. The film is free-standing and has that mean ε, and the sunlight is AM1.5G. The sphere is far smaller than the wavelength, and a value for a range is a mean over photon energy. The dip is the lowest clear local minimum from 390 to 750 nm, and its place is only rough.", "The lowest plasmon is taken as the first energy at which ε₁ rises through zero with an ε₂ under 2, or under 5 if that zero is sharp."], "values": {"unscreened_plasma_energy_of_free_electrons_eV": 4.09, "least_unscreened_plasma_energy_over_polarisations_eV": 3.83, "polarisation_of_plasmon_and_onset": "along c", "lowest_plasmon_eV": null, "interband_onset_eV": null, "reflectance_percent": {"450 nm": 59, "550 nm": 58, "633 nm": 55, "650 nm": 55}, "permittivity_at_633_nm": {"ε1": 16, "ε2": 29}, "dip_in_reflectance": {"wavelength_nm": 630, "reflectance_percent": 55}, "interband_ε2": {"0.5 eV": 111, "0.75 eV": 58, "1 eV": 37, "1.25 eV": 34, "1.5 eV": 29, "2 eV": 29, "3 eV": 34, "5 eV": 13}, "colour_CIELAB": {"L*": 80, "a*": -2, "b*": -2, "C*": 2}, "sunlight_absorbed_by_an_opaque_piece_percent": 39, "daylight_through_a_10_nm_film_percent": 12, "width_of_hyperbolic_range_eV": 0.0, "absorption_of_a_small_sphere_in_water_um2_per_um3": {"400 to 700 nm": 6.5, "700 to 1350 nm": 3.7}, "mean_interband_ε2_from_800_to_2500_nm": 47}, "structure": {"cell": {"a": 4.415, "b": 5.535, "c": 9.541}, "sites": [["W", "2a", 0, 0, 0], ["W", "2b", 0.5, 0, 0.3287], ["Ir", "2a", 0, 0, 0.4991], ["Ir", "4d", 0, 0.2473, 0.2476], ["Ir", "4e", 0.5, 0.2469, 0.5793], ["Pt", "2b", 0.5, 0, 0.8322]], "relaxed_in": "r²SCAN", "starting_structure": "a calculated one from the Open Quantum Materials Database"}, "ground_state": {"method": "r²SCAN", "program": "dft", "energy_above_hull_meV_per_atom": 48, "magnetic_order": "none"}, "notes_on_the_results": {"notes": ["The free electrons' plasma energy is 4.09 eV (3.8 along a, 4.1 along b and 4.3 along c). The plasmon is given for light polarised along c, where the crystal conducts best. That polarisation's ε₁ first rises through zero at 0.97 eV, but with an ε₂ of 47 that is too damped to count as a plasmon. That polarisation has no plasmon up to 24 eV.", "Up to 8 eV, the mean ε₂ of the transitions between bands has a local peak of 37 at 2.4 eV. For light polarised along c, the ε₂ of the transitions between bands is already over 1 at 0.3 eV, the lowest energy that is looked at, so no onset is given.", "At 633 nm, depending on the polarisation, it reflects 59% along a, 53% along b and 53% along c, a contrast of 6 points.", "The absorption of a small sphere of it in water has no strong, clear peak between 0.5 and 5 eV, but rises to 34 μm² per μm³ by 5 eV. The sphere's plasmon needs ε₁ near −3.5 and a small ε₂.", "From 2.72 eV to 3.52 eV, ε₁ is negative for one polarisation and positive for another, and that is the widest of several such stretches. But to count as hyperbolic it has to be larger in size than ε₂ in both, and no such range is 0.05 eV wide. Within that stretch it comes nearest at 3.22 eV, where ε is −6.7 + 33i along a, 7.0 + 35i along b and 4.7 + 37i along c."]}, "run_times": {"this_property": ["r²SCAN single point with independent-particle optics (8 atoms, 504 k-points, 252-point k-mesh for the optics, 144 bands, k·p interpolation between the k-points): 2.0 min on 4 vCPUs (AMD EPYC)."]}}